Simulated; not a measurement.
{"formula": "LuTaO4", "space_group": "C2/c", "property": "Raman spectrum", "method": {"name": "harmonic modes at Γ, from force constants, Born charges and Raman tensors by perturbation theory in r²SCAN, with Placzek's formula for a powder's areas at 532 nm and 300 K, off resonance", "program": "The DFT code, with our own scripts for the modes, their symmetries and their areas", "known_error": "In our tests on 40 insulators, half of 110 measured Raman lines were met within 1.4%, and nine in ten within 7%; the line of largest area was the one that is measured strongest in 8 of 10 crystals (whose spectra we took from memory), and no efficiency was set against a measured one."}, "notes": ["Strongest means of largest area. Widths aren't calculated, and a narrow line may stand taller.", "Only a few kinds of bond are examined in naming a mode's motion, so it may also stretch others.", "The values leave out spin–orbit coupling.", "The remaining notes are on the crystal's structure and ground state.", "In a wide-gap oxide of Ti, V, Nb, Ta, Mo or W, the gap in r²SCAN is typically 0 to 15% below the measured edge of absorption, by our tests."], "structure": {"cell": {"a": 6.918, "b": 10.831, "c": 5.025, "beta": 131.04}, "sites": [["Lu", "4e", 0, 0.1314, 0.25], ["Ta", "4e", 0, 0.6033, 0.25], ["O", "8f", 0.1612, 0.2887, 0.6608], ["O", "8f", 0.246, 0.4684, 0.2173]], "relaxed_in": "r²SCAN", "starting_structure": "a calculated one from the Materials Project"}, "values": {"lines_allowed_by_symmetry": 18, "strongest_line_cm-1": 824, "strongest_line_percent_of_area": 33, "strongest_line_efficiency_1e-9_per_cm_per_sr": 300, "total_efficiency_1e-9_per_cm_per_sr": 900, "lines": [{"frequency_cm-1": 103, "symmetry": "Ag", "area_percent_of_strongest": 34, "kinetic_energy_and_motion": "Ta 46%, Lu 45%"}, {"frequency_cm-1": 106, "symmetry": "Bg", "area_percent_of_strongest": 2, "kinetic_energy_and_motion": "Lu 68%, Ta 29%"}, {"frequency_cm-1": 123, "symmetry": "Bg", "area_percent_of_strongest": 2, "kinetic_energy_and_motion": "Lu 80%, Ta 19%"}, {"frequency_cm-1": 167, "symmetry": "Bg", "area_percent_of_strongest": 3, "kinetic_energy_and_motion": "Ta 57%, Lu 35%"}, {"frequency_cm-1": 175, "symmetry": "Ag", "area_percent_of_strongest": 10, "kinetic_energy_and_motion": "Lu 53%, Ta 35%"}, {"frequency_cm-1": 195, "symmetry": "Bg", "area_percent_of_strongest": 2, "kinetic_energy_and_motion": "Ta 74%; shifts TaO₄ groups"}, {"frequency_cm-1": 234, "symmetry": "Ag", "area_percent_of_strongest": 19, "kinetic_energy_and_motion": "O 99%; turns TaO₄ groups"}, {"frequency_cm-1": 323, "symmetry": "Ag", "area_percent_of_strongest": 46, "kinetic_energy_and_motion": "O 91%; bends TaO₄ groups"}, {"frequency_cm-1": 340, "symmetry": "Bg", "area_percent_of_strongest": 2, "kinetic_energy_and_motion": "O 96%; turns TaO₄ groups"}, {"frequency_cm-1": 345, "symmetry": "Ag", "area_percent_of_strongest": 49, "kinetic_energy_and_motion": "O 98%; bends TaO₄ groups"}, {"frequency_cm-1": 384, "symmetry": "Bg", "area_percent_of_strongest": 3, "kinetic_energy_and_motion": "O 92%; turns TaO₄ groups"}, {"frequency_cm-1": 427, "symmetry": "Bg", "area_percent_of_strongest": 4, "kinetic_energy_and_motion": "O 99%; bends TaO₄ groups"}, {"frequency_cm-1": 455, "symmetry": "Bg", "area_percent_of_strongest": 8, "kinetic_energy_and_motion": "O 100%; bends TaO₄ groups"}, {"frequency_cm-1": 491, "symmetry": "Ag", "area_percent_of_strongest": 6, "kinetic_energy_and_motion": "O 99%; bends TaO₄ groups"}, {"frequency_cm-1": 676, "symmetry": "Bg", "area_percent_of_strongest": 9, "kinetic_energy_and_motion": "O 96%; stretches Ta–O antisymmetrically"}, {"frequency_cm-1": 677, "symmetry": "Ag", "area_percent_of_strongest": 5, "kinetic_energy_and_motion": "O 95%; stretches Ta–O antisymmetrically"}, {"frequency_cm-1": 717, "symmetry": "Bg", "area_percent_of_strongest": 3, "kinetic_energy_and_motion": "O 94%; stretches Ta–O antisymmetrically"}, {"frequency_cm-1": 824, "symmetry": "Ag", "area_percent_of_strongest": 100, "kinetic_energy_and_motion": "O 98%; stretches Ta–O"}], "optical_modes_by_where_symmetry_allows_them": {"Raman": "8Ag + 10Bg", "infrared": "7Au + 8Bu"}, "mean_electronic_permittivity": 4.4}, "measured": ["Measured on LuTaO4 (M'-type fergusonite, P2/a, P2/c): electronic permittivity 4.18 (ceramic, 300 K, infrared reflectivity fit)."], "ground_state": {"method": "r²SCAN", "program": "dft", "energy_above_hull_meV_per_atom": 0, "magnetic_order": "none"}, "notes_on_the_results": {"notes": ["In the vibration at 824 cm⁻¹, with the largest move of an atom taken as 0.1 Å, the first-order changes of length include +0.03 to +0.10 Å for Ta–O (1.86 to 1.94 Å long, and changing most at 1.86) and −0.07 to −0.01 Å for Lu–O (2.25 to 2.42 Å long, and changing most at 2.32).", "A separate calculation of its harmonic spectrum, by frozen waves, found no imaginary mode at its own wavevectors."]}, "run_times": {"this_property": ["r²SCAN DFPT Γ-point phonons, permittivity and Born charges with their ground state (12 atoms, 75 k-points, further k-points of its own for the field's response): 20 s on 16 vCPUs (AMD EPYC).", "r²SCAN DFPT Raman tensors and χ⁽²⁾ with their ground state (12 atoms, 3×3×3 k-mesh, 45-point k-mesh for the density and further k-points of its own for the field's response): 29 s on 16 vCPUs (AMD EPYC).", "Together these used 13 vCPU-minutes."]}}